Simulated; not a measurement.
{"formula": "Mg4Ag15Ga", "space_group": "P4/mmm", "property": "orbital make-up of the electronic states", "method": {"name": "r²SCAN, with Löwdin's projections of the states", "program": "our DFT code", "known_error": "In our tests on 61 crystals, our DFT code and VASP agreed within 0.05 eV on a centre and 1 point on a share nine times in ten, but another choice of orbitals often changes a share by 10 to 60% of itself, and typically moves a centre by 0.1 eV, or by 0.3 for an early metal's d and 0.7 for a metal's p."}, "notes": ["Our DFT code projects the states on free atoms' orbitals, made orthogonal by Löwdin's method, and our own script averages over energy, so counts and shares are approximate.", "A shell's centre is the mean energy of the middle 80% of its filled states, over all its element's atoms, and its marks are the means around their 10% and 90% points. Its count includes its share of the bonds, so a formally empty shell has one too.", "Energies are from the Fermi level, and states are counted down to −12 eV, or −17 for Ga 4s and Ga 4p. A shell may have gaps between its marks, so its centre is a mean and needn't be a level. Weight in a distant band can pull a mark far out, and the centre too.", "Densities of states are of both spins, and are converged to about 5%, except beside narrow peaks and in dips. Those at the Fermi level are averaged over about 0.1 eV, so beside a steep edge they take in its tail."], "caution": "Some of these results are doubtful; see the notes after them.", "structure": {"cell": {"a": 4.108, "c": 20.568}, "sites": [["Mg", "2g", 0, 0, 0.1985], ["Mg", "2g", 0, 0, 0.3994], ["Ag", "1c", 0.5, 0.5, 0], ["Ag", "2e", 0, 0.5, 0.5], ["Ag", "2h", 0.5, 0.5, 0.1981], ["Ag", "2h", 0.5, 0.5, 0.3994], ["Ag", "4i", 0, 0.5, 0.0979], ["Ag", "4i", 0, 0.5, 0.2989], ["Ga", "1a", 0, 0, 0]], "relaxed_in": "r²SCAN", "starting_structure": "a calculated one from the Alexandria database"}, "values": {"filled_shells": {"Ag 4d": {"electrons_per_atom": 9.9, "centre_eV": -5.11, "lower_mark_eV": -6.3, "upper_mark_eV": -3.9}, "Ga 4s": {"electrons_per_atom": 1.5, "centre_eV": -6.31, "lower_mark_eV": -8.8, "upper_mark_eV": -1.5}, "Ga 4p": {"electrons_per_atom": 2.7, "centre_eV": -3.25, "lower_mark_eV": -6.5, "upper_mark_eV": -0.4}}, "states_at_the_fermi_level_per_eV_per_atom": 0.29, "mean_states_per_eV_per_atom_in_ranges_from_the_fermi_level": {"−1.5 to 0 eV": 0.27, "−0.3 to 0 eV": 0.29, "0 to 0.3 eV": 0.3, "0 to 1.5 eV": 0.26}, "shares_at_the_fermi_level_percent": {"Ga 4p": 11, "Ag 4d": 11, "Ga 4s": 2, "the rest": 76}, "states_at_the_fermi_level_per_eV_per_atom_of_its_element": {"Ag 4d": 0.042, "Ga 4s": 0.11, "Ga 4p": 0.64}}, "ground_state": {"method": "r²SCAN", "program": "our DFT code", "energy_above_hull_meV_per_atom": 10, "magnetic_order": "none"}, "notes_on_the_results": {"notes": ["Within 1.5 eV of the Fermi level the density of states, per eV and atom and averaged over about 0.1 eV, is highest (0.32) at −0.75 eV. Within 1.5 eV of the Fermi level it is lowest (0.18) at −1.45 eV.", "The rest of the states lies in shells that aren't named, such as most elements' outer s, or in no orbital, as between the atoms. At the Fermi level it is so large that the named shells are a poor description. Most metals' empty p shells aren't projected on, so their neighbours' counts and shares take in part of that weight."]}, "run_times": {"this_property": ["Our DFT code, r²SCAN single point with density of states (20 atoms, 243 k-points, 1,024-point k-mesh for the density of states): 54 s on 16 vCPUs (Intel Xeon)."]}}